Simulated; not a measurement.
{"formula": "Ti2Pt2GeSi", "space_group": "Pm", "property": "orbital make-up of the electronic states", "method": {"name": "r²SCAN, with Löwdin's projections of the states", "program": "our DFT code", "known_error": "In our tests on 61 crystals, our DFT code and VASP agreed within 0.05 eV on a centre and 1 point on a share nine times in ten, but another choice of orbitals often changes a share by 10 to 60% of itself, and typically moves a centre by 0.1 eV, or by 0.3 for an early metal's d and 0.7 for a metal's p."}, "notes": ["Our DFT code projects the states on free atoms' orbitals, made orthogonal by Löwdin's method, and our own script averages over energy, so counts and shares are approximate.", "A shell's centre is the mean energy of the middle 80% of its filled states, over all its element's atoms, and its marks are the means around their 10% and 90% points. Its count includes its share of the bonds, so a formally empty shell has one too.", "Energies are from the valence-band top, and states are counted down to −12 eV, or −17 for Ti 3d, Ge 4s, Ge 4p and Si 3p. A shell may have gaps between its marks, so its centre is a mean and needn't be a level. Weight in a distant band can pull a mark far out, and the centre too.", "The shares of the highest filled and the lowest empty state are means over any states that are degenerate with them. Those within 0.3 eV can differ, since a flatter band nearby can outweigh that state.", "The rest of the states lies in shells that aren't named, such as most elements' outer s, or in no orbital, as between the atoms. Most metals' empty p shells aren't projected on, so their neighbours' counts and shares take in part of that weight.", "These states are calculated without spin–orbit coupling, which would split Pt 5d.", "The remaining notes are on the crystal's structure and ground state.", "In an intermetallic compound, boride, carbide or silicide of a transition metal, the gap in r²SCAN can be too wide as well as too narrow.", "With spin–orbit coupling a gap in r²SCAN is usually too narrow, so it needn't be nearer the real one than the gap without."], "caution": "The crystal's structure or ground state is in some doubt; see the notes after the results.", "structure": {"cell": {"a": 10.231, "b": 4.175, "c": 10.234, "beta": 109.45}, "sites": [["Ti", "1a", 0, 0, 0], ["Ti", "1a", 0.2484, 0, 0.7461], ["Ti", "1a", 0.4968, 0, 0.4967], ["Ti", "1a", 0.7458, 0, 0.2471], ["Ti", "1b", 0.1223, 0.5, 0.3737], ["Ti", "1b", 0.3727, 0.5, 0.1227], ["Ti", "1b", 0.6248, 0.5, 0.8726], ["Ti", "1b", 0.8713, 0.5, 0.6212], ["Pt", "1a", 0.2509, 0, 0.4972], ["Pt", "1a", 0.4959, 0, 0.2503], ["Pt", "1a", 0.7533, 0, 0.002], ["Pt", "1a", 0.9977, 0, 0.7474], ["Pt", "1b", 0.1239, 0.5, 0.1284], ["Pt", "1b", 0.3741, 0.5, 0.8676], ["Pt", "1b", 0.6187, 0.5, 0.6184], ["Pt", "1b", 0.867, 0.5, 0.3682], ["Ge", "1a", 0.4987, 0, 0.9977], ["Ge", "1a", 0.7474, 0, 0.7476], ["Ge", "1a", 0.997, 0, 0.4964], ["Ge", "1b", 0.1239, 0.5, 0.874], ["Si", "1a", 0.2478, 0, 0.2486], ["Si", "1b", 0.3728, 0.5, 0.6213], ["Si", "1b", 0.6209, 0.5, 0.3717], ["Si", "1b", 0.8737, 0.5, 0.1236]], "relaxed_in": "r²SCAN", "starting_structure": "a calculated one from the Open Quantum Materials Database"}, "values": {"filled_shells": {"Ti 3d": {"electrons_per_atom": 2.8, "centre_eV": -1.91, "lower_mark_eV": -5.4, "upper_mark_eV": -0.3}, "Pt 5d": {"electrons_per_atom": 8.8, "centre_eV": -4.3, "lower_mark_eV": -5.6, "upper_mark_eV": -2.7}, "Ge 4s": {"electrons_per_atom": 1.5, "centre_eV": -8.74, "lower_mark_eV": -10.2, "upper_mark_eV": -2.9}, "Ge 4p": {"electrons_per_atom": 3.2, "centre_eV": -3.0, "lower_mark_eV": -5.7, "upper_mark_eV": -0.6}, "Si 3p": {"electrons_per_atom": 3.1, "centre_eV": -3.07, "lower_mark_eV": -5.8, "upper_mark_eV": -0.6}}, "shares_within_0.3_eV_of_the_valence_band_top_percent": {"Ti 3d": 76, "Ge 4p": 7, "Si 3p": 7, "Pt 5d": 3, "the rest": 7}, "shares_within_0.3_eV_of_the_conduction_band_bottom_percent": {"Ti 3d": 90, "Pt 5d": 3, "Si 3p": 2, "Ge 4p": 2, "the rest": 3}, "shares_of_the_highest_filled_state_percent": {"Ti 3d": 88, "Ge 4p": 3, "Si 3p": 2, "the rest": 7}, "shares_of_the_lowest_empty_state_percent": {"Ti 3d": 97, "the rest": 2}}, "ground_state": {"method": "r²SCAN", "program": "our DFT code", "energy_above_hull_meV_per_atom": 5, "magnetic_order": "none"}, "notes_on_the_results": {"notes": ["The remaining notes are on the crystal's structure and ground state.", "The ground state's band edges weren't searched for again with spin–orbit coupling, so its gap with that may be too wide."]}, "run_times": {"this_property": ["Our DFT code, r²SCAN single point with density of states (24 atoms, 54 k-points, 468-point k-mesh for the density of states): 2.6 min on 16 vCPUs (AMD EPYC)."]}}